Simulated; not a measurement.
{"formula": "NaSb", "space_group": "P2_1/c", "property": "the band gap in LAK, TASK, mTASK or HLE17, semilocal stand-ins for a hybrid", "method": {"name": "a meta-GGA made for gaps, starting from the crystal as relaxed in r²SCAN+rVV10", "program": "VASP 6.6.1", "settings": {"functional": "HLE17"}, "run_in": "HLE17", "in_general": "Each meta-GGA is self-consistent on the ground state's structure and magnetic order, without spin–orbit coupling. Against measured gaps, our mean signed errors for s–p semiconductors and for insulators over 4.5 eV were: TASK +0.1 and −0.5 eV, mTASK +0.4 and +0.5, LAK −0.2 and −2.4, HLE17 −0.3 and −1.7, and r²SCAN −0.6 and −2.5. All were low for oxides with empty d shells, and TASK averaged −0.7 in oxides and fluorides. VASP gives the levels, and our own scripts find the band edges. Any check in GPAW calls Libxc through a wrapper of our own for LAK and HLE17, and makes some of its PAW files afresh.", "caveats": ["HLE17's authors scaled its exchange and correlation empirically, partly to match semiconductors' measured band gaps, and this crystal may have been among those used."]}, "structure": {"cell": {"a": 6.731, "b": 6.299, "c": 12.37, "beta": 117.12}, "sites": [["Na", "4e", 0.23, 0.0999, 0.3263], ["Na", "4e", 0.233, 0.6625, 0.5404], ["Sb", "4e", 0.2911, 0.1617, 0.6036], ["Sb", "4e", 0.3049, 0.598, 0.2966]], "relaxed_in": "r²SCAN+rVV10", "starting_structure": "a measured one from the Crystallography Open Database"}, "values": {"band_gap_in_HLE17_in_eV": 0.71, "excess_of_the_least_direct_gap_over_the_band_gap_in_HLE17_in_eV": 0.15}, "notes_on_the_results": {"notes": ["Band gap in HLE17, by VASP, on the structure that r²SCAN+rVV10 gave: 0.71 eV, indirect, from a point near k = (0.5, 0.38, −0.02) to a point near k = (0.27, 0, −0.07). The least direct gap is 0.86 eV, at a point near k = (0.27, 0, 0.02). Here k is in the reciprocal axes of the conventional cell.", "Band gap in r²SCAN+rVV10 itself, by our DFT code in the ground state: 0.69 eV, indirect, from a point near k = (0.45, 0.39, 0.03) to a point near k = (0.26, 0, −0.06)."]}, "run_times": {"this_calculation": ["VASP, HLE17 ground state and band-edge search (16 atoms, 48 k-points): 13 min on 16 vCPUs (AMD EPYC)."]}}